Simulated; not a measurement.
{"formula": "Fe4RuAl5", "space_group": "P4/mmm", "property": "Mössbauer parameters", "of": {"nucleus": "99Ru"}, "method": {"name": "r²SCAN", "program": "dft", "known_error": "In our tests its isomer shifts missed 11 measured ones by 0.06 mm/s on average, of a range of 1.9."}, "notes": ["The parameters are for atoms at rest. Velocities are for the γ ray of 89.4 keV. The coupling is eQVzz, for the excited level's tabulated quadrupole moment Q of +231 mb (Stone, IAEA, INDC(NDS)-0833, 2021).", "The hyperfine field rests on the calculated magnetic order, leaves out its orbital and dipolar parts, which can be as large, and isn't given as a value. In our tests on two oxides, with parallel spins, it was 0.9 and 2.9 times the measured one.", "The isomer shift is against Ru metal, from the density at the nucleus by a straight line that is fitted to the measured shifts of 11 sites. Four of those are complex ions, which we calculated in salts of our own choice. We haven't compared this nucleus's calculated couplings with measured ones.", "The gradients are those of the magnetic state, whose order, uneven filling of the orbitals or slight distortion can give a site a gradient or an asymmetry that the structure's symmetry forbids.", "The remaining notes are on the crystal's structure and ground state.", "r²SCAN puts the magnetic metals Cr, Fe and Co too low in energy beside many of their compounds, so one that has been made can seem unstable, most of all where that element is among its competing phases.", "r²SCAN can give a metal moments that are too large, or that the real one lacks, and can choose the wrong order."], "caution": "The crystal's structure or ground state is in some doubt; see the notes after the results.", "structure": {"cell": {"a": 3.053, "c": 13.634}, "sites": [["Fe", "2g", 0, 0, 0.2114], ["Fe", "2g", 0, 0, 0.3956], ["Ru", "1a", 0, 0, 0], ["Al", "1d", 0.5, 0.5, 0.5], ["Al", "2h", 0.5, 0.5, 0.1016], ["Al", "2h", 0.5, 0.5, 0.3023]], "relaxed_in": "r²SCAN", "starting_structure": "a calculated one from the Alexandria database"}, "values": {"sites": {"Ru": {"isomer_shift_mm_per_s": -0.41, "quadrupole_coupling_mm_per_s": 0.36, "Vzz_1e21_V_per_m2": 4.7, "asymmetry": 0.76, "Vzz_axis": "at right angles to c", "contact_hyperfine_field_T": null}}}, "ground_state": {"method": "r²SCAN", "program": "dft", "energy_above_hull_meV_per_atom": 80, "magnetic_order": "antiferromagnetic"}, "notes_on_the_results": {"notes": ["At Ru the calculation gives a contact hyperfine field of zero.", "By Löwdin's projections, Ru's d orbitals hold 7.69 electrons, and dxy + dx²−y² − (dxz + dyz)/2 − dz² is +0.08, with z along the axis of Vzz. These counts move charge from anions to cations, so they compare only between sites with like neighbours, and to about 0.03 electron. A positive imbalance makes Vzz more positive, but uneven p orbitals, which aren't counted, often outweigh it.", "The remaining notes are on the crystal's structure and ground state.", "The pattern of the opposed spins is in doubt, since the order that was lowest in rougher runs seems to lack a change of structure by which the ground state gained.", "In its magnetic order, a distortion strains the crystal by up to 2.7%, which is averaged out in the structure that is given."]}, "run_times": {"this_property": ["r²SCAN single point with electric field gradients, 2 runs (20 atoms, spin-polarised): 57 s (378 k-points) and 93 s (720 k-points) on 16 vCPUs (AMD EPYC).", "r²SCAN single point (20 atoms, 392 k-points, spin-polarised): 77 s on 16 vCPUs (AMD EPYC).", "Together these used 61 vCPU-minutes."]}}